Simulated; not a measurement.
{"formula": "Tl5AcSe4", "space_group": "C2/m", "property": "Bader charges", "method": {"name": "r²SCAN+rVV10, with Bader's analysis of the density", "program": "our DFT code", "known_error": "In our tests on over 100 crystals, our DFT code's and VASP's mean charges of an element differed by 0.01 e in the median, and by about 0.3 e at most, in perchlorates, where our DFT code's match a calculation with all the electrons."}, "notes": ["Sites are numbered by element in the order of the structure's list, and are given only where an element's atoms differ by 0.05 e or more.", "A Bader charge is not an oxidation state: in a salt it's usually smaller, and in an alloy it also counts how the atoms share the space.", "Our own script averages the atoms' charges, and gives any maximum of the density on a bond between two like atoms of a non-metal or metalloid to those atoms.", "The values leave out spin–orbit coupling.", "The remaining notes are on the crystal's structure and ground state.", "Without spin–orbit coupling, a narrow gap in r²SCAN+rVV10 of a compound of Sb, Te, Hg or Tl can be too wide as well as too narrow.", "With spin–orbit coupling a gap in r²SCAN+rVV10 is usually too narrow, so it needn't be nearer the real one than the gap without."], "structure": {"cell": {"a": 19.107, "b": 4.499, "c": 8.506, "beta": 118.01}, "sites": [["Tl", "2a", 0, 0, 0], ["Tl", "4i", 0.2859, 0, 0.1793], ["Tl", "4i", 0.3523, 0, 0.7155], ["Ac", "2c", 0, 0, 0.5], ["Se", "4i", 0.1687, 0, 0.5434], ["Se", "4i", 0.4478, 0, 0.2149]], "relaxed_in": "r²SCAN+rVV10", "starting_structure": "a calculated one from the Alexandria database"}, "values": {"mean_charges_e": {"Tl": 0.47, "Ac": 1.98, "Se": -1.08}, "charges_of_unlike_sites_e": {"Tl1": 0.52, "Tl2": 0.43, "Tl3": 0.47, "Se1": -1.0, "Se2": -1.15}, "mean_basin_volumes_Å3": {"Tl": 31.7, "Ac": 25.6, "Se": 34.7}}, "ground_state": {"method": "r²SCAN+rVV10", "program": "our DFT code", "energy_above_hull_meV_per_atom": 31, "magnetic_order": "none"}, "run_times": {"this_property": ["Our DFT code, r²SCAN+rVV10 single point with Bader charges (10 atoms, 135 k-points): 28 s on 16 vCPUs (Intel Xeon)."]}}